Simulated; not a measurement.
{"formula": "K3V(O2)4", "space_group": "I-42m", "property": "effective masses", "method": {"name": "r²SCAN without spin–orbit coupling or phonons, as the bare bands' conductivity masses, averaged over each edge's carriers at 300 K", "program": "The DFT code and BoltzTraP2 26.3.1"}, "notes": ["A carrier's mass is the harmonic mean over directions.", "The distance to the next band is the least at one k-point, among the states within 0.1 eV of the edge.", "A density-of-states mass gives the effective density of states at 300 K, and can lie under the conductivity mass where a band isn't parabolic.", "Coordinates of k are in the reciprocal axes of the conventional cell.", "The remaining notes are on the crystal's structure and ground state.", "The gap in r²SCAN is typically 20 to 30% too narrow, by our tests."], "caution": "Some of these results are doubtful; see the notes after them.", "values": {"electron_mass_mₑ": 6.4, "electron_masses_by_direction_mₑ": {"in the ab plane": 5.4, "along c": 10}, "electron_density_of_states_mass_mₑ": 5.1, "effective_density_of_conduction_states_at_300_K_per_cm3": 2.9e+20, "conduction_bottom_at": "zone-boundary point k = (0, 0, 1)", "distance_to_the_next_conduction_band_eV": 1.95, "hole_mass_mₑ": 5.7, "hole_masses_by_direction_mₑ": {"in the ab plane": 4.0, "along c": 34}, "hole_density_of_states_mass_mₑ": 8.6, "effective_density_of_valence_states_at_300_K_per_cm3": 6.3e+20, "valence_top_at": "zone-boundary point k = (0.5, 0.5, 0)", "distance_to_the_next_valence_band_eV": 0.16}, "structure": {"cell": {"a": 6.703, "c": 7.592}, "sites": [["K", "2a", 0, 0, 0], ["K", "4d", 0, 0.5, 0.25], ["V", "2b", 0, 0, 0.5], ["O", "8i", 0.135, 0.135, 0.3162], ["O", "8i", 0.2043, 0.2043, 0.4866]], "relaxed_in": "r²SCAN", "starting_structure": "a calculated one from the Materials Cloud three-dimensional crystals database, as copied in the data set Massive Atomic Diversity"}, "ground_state": {"method": "r²SCAN", "program": "dft", "energy_above_hull_meV_per_atom": 159, "magnetic_order": "none"}, "notes_on_the_results": {"notes": ["The gap of these bands, 1.46 eV, is well under HSE06's with spin–orbit coupling, 3.06, so their edges may be other states than the real ones, or have other shapes."], "on_the_method": {"known_error": "We have no test on bands as narrow as its electrons' and holes', whose masses depend strongly on the functional, and whose real carriers often hop as small polarons."}}, "run_times": {"this_property": ["r²SCAN single point with band energies (12 atoms, 75 k-points, bands at 40 k-points): 14 s on 4 vCPUs (AMD EPYC).", "r²SCAN single point with band energies, 3 runs (12 atoms, 75 k-points): from 13 s (bands at 158 k-points) to 23 s (bands at 320 k-points) on 16 vCPUs (AMD EPYC), summing to 52 s.", "BoltzTraP2, band interpolation and Boltzmann transport (12 atoms, 5 bands, 158 irreducible k-points): 5 s on 4 vCPUs (AMD EPYC).", "Together these used 15 vCPU-minutes."]}}